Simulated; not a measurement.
{"formula": "KHoW2O8", "space_group": "C2/c", "property": "band gap under pressure", "method": {"name": "r²SCAN, from cells of slightly less and more volume with the shape and atoms relaxed, at 0 K", "program": "our DFT code", "known_error": "In our tests of r²SCAN on nine mostly stiff crystals without moments, the gap's dE/d ln V was on average 1.0 eV from the measured one and its dE/dP 7 meV per GPa, though a soft crystal's error per GPa can be many times that; none of those tests used our PAW files with 4f in the core."}, "notes": ["With 4f held in the core, the band edges are those of the other electrons, and the real crystal may have a 4f level between them.", "The slopes leave out spin–orbit coupling, which can change them.", "The remaining notes are on the crystal's structure and ground state.", "Ho is calculated as trivalent, with its 4f electrons held in the core, so their moment and levels are left out. Its PAW file is pslibrary's, regenerated with an added f projector that was set by agreement with VASP.", "The gap in r²SCAN is usually too narrow, but the 4f levels that are left out, above all Pr's and Tb's, can really lie inside a wide gap, and make the real one narrower still.", "The ground state's values with spin–orbit coupling are our DFT code's without it, plus the changes that VASP finds in r²SCAN, since our DFT code can't add it with our PAW files that hold 4f electrons in the core."], "caution": "Some of these results are doubtful; see the notes after them.", "values": {"gap_slope_with_pressure_meV_per_GPa": 0.9, "gap_slope_with_log_volume_eV": -0.09, "least_direct_gap_slope_with_log_volume_eV": 0.49, "hydrostatic_bulk_modulus_GPa": 104}, "structure": {"cell": {"a": 10.626, "b": 10.318, "c": 7.532, "beta": 130.8}, "sites": [["K", "4e", 0, 0.2006, 0.25], ["Ho", "4e", 0, 0.7721, 0.25], ["W", "8f", 0.1971, 0.5005, 0.7362], ["O", "8f", 0.0235, 0.3914, 0.9701], ["O", "8f", 0.1252, 0.0816, 0.6883], ["O", "8f", 0.1916, 0.4238, 0.444], ["O", "8f", 0.2248, 0.1579, 0.1243]], "relaxed_in": "r²SCAN", "starting_structure": "a calculated one from the Materials Project"}, "ground_state": {"method": "r²SCAN", "program": "our DFT code", "energy_above_hull_meV_per_atom": 0, "band_gap_eV": 4.09, "band_gap_with_spin_orbit_eV": 4.04, "magnetic_order_without_4f_moments": "none"}, "notes_on_the_results": {"notes": ["With 2% less and more volume (steps of 0.02 in ln V), and the shape and atoms relaxed, the pressure changes by +2.22 and −1.94 GPa, which is a bulk modulus of 104 GPa. Each 1% of volume changes a by 0.48%, b by 0.28% and c by 0.40%, and the angles too.", "The r²SCAN gap changes by 0 meV when squeezed and by −4 meV when stretched, so dE/d ln V is −0.09 eV and dE/dP is 0.9 meV per GPa. The two sides differ, so that slope is rough.", "The least direct gap changes by −9 meV when squeezed and by +10 meV when stretched, so its dE/d ln V is 0.49 eV and its dE/dP is −4.7 meV per GPa.", "A slope of under 1 eV in the volume is within the method's error, so even its sign is unsure."]}, "run_times": {"this_property": ["Our DFT code, r²SCAN relaxation in a fixed cell, 7 runs (24 atoms, 5×5×5 k-mesh): from 13 s (1 step) to 34 s (6 steps) on 16 vCPUs (AMD EPYC), summing to 3.0 min.", "Our DFT code, r²SCAN single point with band energies, 3 runs (24 atoms, 3×3×3 k-mesh, bands at 51 k-points): 9 to 10 s each on 16 vCPUs (AMD EPYC), summing to 29 s.", "Together these used 56 vCPU-minutes."]}}